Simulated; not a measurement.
{"formula": "Y3Ga3Si2", "space_group": "Cmcm", "property": "Bader charges", "method": {"name": "r²SCAN, with Bader's analysis of the density", "program": "our DFT code", "known_error": "In our tests on over 100 crystals, our DFT code's and VASP's mean charges of an element differed by 0.01 e in the median, and by about 0.3 e at most, in perchlorates, where our DFT code's match a calculation with all the electrons."}, "notes": ["Sites are numbered by element in the order of the structure's list, and are given only where an element's atoms differ by 0.05 e or more.", "A Bader charge is not an oxidation state: in a salt it's usually smaller, and in an alloy it also counts how the atoms share the space.", "Our own script averages the atoms' charges, and gives any maximum of the density on a bond between two like atoms of a non-metal or metalloid to those atoms.", "Electrons between the atoms, as in an electride, count as an atom's unless the density has a maximum there."], "values": {"mean_charges_e": {"Y": 1.58, "Ga": -0.79, "Si": -1.18}, "charges_of_unlike_sites_e": {"Y1": 1.53, "Y2": 1.6, "Ga1": -0.94, "Ga2": -0.72}, "mean_basin_volumes_Å3": {"Y": 16.8, "Ga": 22.7, "Si": 24.2}}, "structure": {"cell": {"a": 4.03, "b": 10.872, "c": 15.213}, "sites": [["Y", "4c", 0, 0.0696, 0.25], ["Y", "8f", 0, 0.3568, 0.0924], ["Ga", "4c", 0, 0.8009, 0.25], ["Ga", "8f", 0, 0.0736, 0.0567], ["Si", "8f", 0, 0.348, 0.6212]], "relaxed_in": "r²SCAN", "starting_structure": "a calculated one from the Alexandria database"}, "ground_state": {"method": "r²SCAN", "program": "our DFT code", "energy_above_hull_meV_per_atom": 60, "magnetic_order": "none"}, "run_times": {"this_property": ["Our DFT code, r²SCAN single point with Bader charges (16 atoms, 288 k-points): 9 s on 16 vCPUs (AMD EPYC)."]}}